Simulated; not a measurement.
{"formula": "PbMn2F8", "space_group": "I-42m", "property": "electric field gradients and quadrupole couplings", "method": {"name": "r²SCAN+U (U = 1.7 eV on Mn)", "program": "dft", "known_error": "In our tests on 74 crystals, none a known magnet or with a U, 83 quadrupole couplings lay typically 10% from the measured ones, but small ones can be far off, and in four salts with nearly degenerate d orbitals Fe's Mössbauer splittings were mostly 1.6 to 3 times too large."}, "notes": ["The gradients are for atoms at rest. Vzz is the tensor's principal value of largest size. A coupling is the size of eQVzz/h, for the isotope's tabulated quadrupole moment Q (Stone, IAEA, INDC(NDS)-0833, 2021). A site's number counts its element's sites in the structure's order.", "Spin–orbit coupling is left out, which can move the gradients at and beside Pb. In our tests it moved some heavy elements' by next to nothing, and Bi's in Bi₂Se₃ by over half.", "We haven't compared a gradient at Pb with measurement, so the known error doesn't cover it.", "The gradients are those of the magnetic state, whose order, uneven filling of the orbitals or slight distortion can give a site a gradient or an asymmetry that the structure's symmetry forbids. Where it makes a site's atoms differ, the largest is given. An NQR line leaves out the hyperfine field of that order, which would split it.", "The remaining notes are on the crystal's structure and ground state.", "In our tests on five chlorides and bromides, the gap in r²SCAN with a U was up to 1.5 eV too narrow. We have tested no fluoride, whose gap may be several eV too narrow.", "With spin–orbit coupling a gap in r²SCAN+U is usually too narrow, so it needn't be nearer the real one than the gap without.", "r²SCAN+U can choose the wrong magnetic order, or give one to a crystal that really has none."], "caution": "The crystal's structure or ground state is in some doubt; see the notes after the results.", "structure": {"cell": {"a": 4.94, "c": 12.162}, "sites": [["Pb", "2a", 0, 0, 0], ["Mn", "4e", 0, 0, 0.3059], ["F", "8i", 0.187, 0.187, 0.4112], ["F", "8i", 0.1876, 0.1876, 0.195]], "relaxed_in": "r²SCAN+U (U = 1.7 eV on Mn)", "starting_structure": "a calculated one from the Open Quantum Materials Database"}, "values": {"sites": {"Pb": {"Vzz_1e21_V_per_m2": -3.58, "asymmetry": 0.0}, "Mn": {"Vzz_1e21_V_per_m2": -2.82, "asymmetry": 0.15, "Vzz_axis": "at right angles to c", "isotope": "55Mn", "quadrupole_coupling_size_MHz": 22.5, "highest_NQR_line_MHz": 6.72}, "F1": {"Vzz_1e21_V_per_m2": 13.3, "asymmetry": 0.19}, "F2": {"Vzz_1e21_V_per_m2": 10.2, "asymmetry": 0.47}}}, "ground_state": {"method": "r²SCAN+U", "program": "dft", "energy_above_hull_meV_per_atom": 0, "magnetic_order": "ferromagnetic", "kind_of_order_is_decided_in_this_method": false}, "notes_on_the_results": {"notes": ["Among the atoms of Mn, Vzz lies along 2 different directions.", "By Löwdin's projections, Mn's d orbitals hold 4.86 electrons, and dxy + dx²−y² − (dxz + dyz)/2 − dz² is −0.47, with z along the axis of Vzz. These counts move charge from anions to cations, so they compare only between sites with like neighbours, and to about 0.03 electron. A positive imbalance makes Vzz more positive, but uneven p orbitals, which aren't counted, often outweigh it.", "The remaining notes are on the crystal's structure and ground state.", "The crystal's relaxation began in space group I-4 with 11 atoms in the primitive cell, and ended within 0.03 Å of the higher symmetry of space group I-42m.", "The magnetic order is undecided, since the lowest states are too close to rank with confidence.", "The gap depends on the order: in r²SCAN+U and on the same k-points, another state, with opposed spins and no net moment, has a gap that is 0.12 eV wider.", "The electrons with a U may settle in several states, and this is the lowest that a search found in this cell."]}, "run_times": {"this_property": ["r²SCAN+U single point with electric field gradients (11 atoms, 432 k-points, spin-polarised): 87 s on 4 vCPUs (Intel Xeon).", "r²SCAN+U single point (11 atoms, 432 k-points, spin-polarised): 2.4 min on 4 vCPUs (Intel Xeon).", "Together these used 15 vCPU-minutes."]}}